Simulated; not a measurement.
{"formula": "Cs3Sb2Br9", "space_group": "P-3m1", "property": "relaxed structure and ground state", "method": {"name": "BEEF-vdW", "program": "VASP 6.6.1", "in_general": "The crystal is relaxed with density functional theory in VASP, a plane-wave PAW code, using BEEF-vdW, a nonlocal van der Waals functional that was trained on molecules, solids and surfaces, with spin. DFT starts from a learned potential's guess (PET-MAD or PET-OMat) where that lies near the starting structure, and from the starting structure too where the guess goes far. A few collinear magnetic orders are tried wherever a moment survives, and the relaxation keeps the starting symmetry unless such an order lowers it. All this is at 0 K, for perfectly ordered crystals, without zero-point energy, spin–orbit coupling or a Hubbard U. VASP gives the energies, forces and stresses, and our own optimiser moves the atoms and the cell, with the stress corrected for the finite cutoff."}, "values": {"volume_Å3_per_atom": 42.04, "density_g_per_cm3": 3.84, "formation_energy_eV_per_atom": -1.265, "band_gap_eV": 2.13, "least_direct_gap_eV": 2.13, "magnetic_order": "none"}, "structure": {"cell": {"a": 8.212, "c": 10.078}, "sites": [["Cs", "1a", 0, 0, 0], ["Cs", "2d", "1/3", "2/3", 0.3259], ["Sb", "2d", "1/3", "2/3", 0.8131], ["Br", "3e", 0.5, 0, 0], ["Br", "6i", 0.1737, 0.8263, 0.6673]], "relaxed_in": "BEEF-vdW", "starting_structure": "a measured one from the Crystallography Open Database", "before_relaxation": {"space_group": "P-3m1", "cell": {"a": 7.93, "c": 9.716}, "sites": [["Cs", "1a", 0, 0, 0], ["Cs", "2d", "1/3", "2/3", 0.315], ["Sb", "2d", "1/3", "2/3", 0.82], ["Br", "3e", 0.5, 0, 0], ["Br", "6i", 0.163, 0.837, 0.655]]}}, "measured": ["Measured at an unlisted temperature: a = 7.930 Å and c = 9.716 Å (Izvestiya Akademii Nauk SSSR, Neorganicheskie Materialy 29, 410, 1993; COD 1537138). The relaxed volume is 11.2% larger. In the measured cell, the relaxed fractional coordinates put every atom within 0.19 Å of its measured place."], "notes_on_the_results": {"notes": ["Relaxed Cs₃Sb₂Br₉: space group P-3m1, 14 atoms in the primitive cell, 42.04 Å³ per atom, 3.84 g/cm³", "Neighbours: Cs1 has 12 Br (6 at 4.11 and 6 at 4.16 Å) [CsBr₁₂ cuboctahedron]. Cs2 has 12 Br (3 at 4.05, 6 at 4.11 and 3 at 4.12 Å) [CsBr₁₂ cuboctahedron]. Sb has 6 Br (3 at 2.71 and 3 at 3.03 Å). Br1 has 2 Sb at 3.03 Å (180° apart) and 4 Cs (2 at 4.05 and 2 at 4.11 Å). Br2 has 1 Sb at 2.71 Å and 4 Cs (2 at 4.11, 1 at 4.12 and 1 at 4.16 Å).", "DFT ends in this structure both from the starting structure and from a learned potential's guess.", "Formation energy: −1.265 eV per atom, from bcc Cs (space group Im-3m), rhombohedral Sb (space group R-3m) and solid Br₂ (space group Cmce).", "Magnetism: no moments survive from a start with parallel spins.", "Band gap (BEEF-vdW): 2.13 eV, direct, at Γ."]}, "run_times": {"this_calculation": ["VASP, BEEF-vdW single point, 2 runs (14 atoms, 18 k-points, spin-polarised, light settings): 2.2 to 2.4 min each on 16 vCPUs.", "The learned potential PET-OMat, finite-difference Hessian to precondition DFT's relaxation, 3 runs (14 atoms): 10 to 13 s each on 4 vCPUs (AMD EPYC), summing to 35 s.", "VASP, BEEF-vdW relaxation, 3 runs (14 atoms): from 5.6 min (36 k-points, 3 steps) to 7.8 min (18 k-points, 4 steps) on 16 vCPUs, summing to 20 min.", "VASP, BEEF-vdW single point with band energies (14 atoms, 18 k-points, bands at 43 k-points): 4.6 min on 16 vCPUs (AMD EPYC).", "Together these used 7.8 vCPU-hours."]}}